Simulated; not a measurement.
{"formula": "Rb2MgPa2Te6", "space_group": "C2/m", "property": "magnetic ground state among collinear orders", "method": {"name": "r²SCAN+rVV10", "program": "dft", "known_error": "On compounds of Ce, Yb and the actinides in our tests, it told rightly whether a magnet has a net moment or is an antiferromagnet in 29 of 41, and gave moments to 30 of 43 that have no magnetic order. Its competing phases and elements may have used any of our builds. Put on one zero, their energies agreed within 0.13 meV per atom in nine of ten, but about one magnetic run in fifty ended in another state."}, "notes": ["The moments are spins alone, and a site's is that within a sphere whose radius is about 0.4 of its atom's shortest bond.", "The values with spin–orbit coupling rest on a further run, with no atom moved and the spins started along c. All the others leave it out.", "Few compounds of Pa have been made, so a missing competing phase is likelier than usual.", "A partly filled 5f shell has several states in r²SCAN, and a calculation can end in one that is up to 0.1 eV per atom above the lowest, with another gap and another ranking of the magnetic orders.", "The moments on protactinium are the spins alone, without the orbital moment, which opposes the spin and is usually as large or larger. The real moments on protactinium, and their order, may be quite different, or they may vanish.", "The fillings of the 5f orbitals in these states weren't compared, so some of the difference between them may not be a coupling of the spins.", "With moments on an open 5f shell, the gap in r²SCAN+rVV10 was typically one to two thirds of HSE06's in our tests, both without spin–orbit coupling, which may narrow them.", "With spin–orbit coupling a gap in r²SCAN+rVV10 is usually too narrow, so it needn't be nearer the real one than the gap without."], "caution": "Some of these results are doubtful; see the notes after them.", "values": {"magnetic_order": "antiferromagnetic", "kind_of_order_is_decided_in_this_method": true, "net_moment_μB_per_formula_unit": 0.0, "site_moments_μB": {"Pa": [1.07, -1.07]}, "with_spin_orbit": {"sizes_of_spin_moments_μB": {"Pa": 0.97}}, "without_it_on_the_same_k_points": {"sizes_of_spin_moments_μB": {"Pa": 1.07}}, "list_of_orders": [{"order": "spins opposed in all of the Pa–Pa pairs at 4.28 Å, all at 4.51 Å and none at 9.00 Å", "energy_meV_per_magnetic_atom": -93}, {"order": "the ground state's order (spins opposed in all of the Pa–Pa pairs at 4.28 Å, all at 4.51 Å and all at 9.00 Å)", "energy_meV_per_magnetic_atom": -93}, {"order": "spins opposed in half of the Pa–Pa pairs at 4.28 Å, all at 4.51 Å and half at 9.00 Å", "energy_meV_per_magnetic_atom": -90}, {"order": "parallel spins", "energy_meV_per_magnetic_atom": 0}]}, "structure": {"cell": {"a": 7.663, "b": 13.233, "c": 8.99, "beta": 106.71}, "sites": [["Rb", "4g", 0, 0.1681, 0], ["Mg", "2c", 0, 0, 0.5], ["Pa", "4h", 0, 0.3327, 0.5], ["Te", "4i", 0.2625, 0, 0.301], ["Te", "8j", 0.2326, 0.1627, 0.6999]], "relaxed_in": "r²SCAN+rVV10", "starting_structure": "a calculated one from the Alexandria database"}, "ground_state": {"method": "r²SCAN+rVV10", "program": "dft", "energy_above_hull_meV_per_atom": 30}, "notes_on_the_results": {"notes": ["By their coarse meshes of k-points, the list's energies can be several meV off.", "Spins are opposed in all of the Pa–Pa pairs at 4.41 Å and in all at 4.43 Å. The spins form alternating (010) layers, 2.2 to 4.4 Å apart.", "This is the lowest state found from 11 collinear starts. The list's distances and energies, per Pa, are from rougher runs with fewer k-points, on the structure relaxed from parallel spins. With the two compared states relaxed and with the full k-points, this state lies 120 meV per Pa below parallel spins. The order that is lowest in the list has no final run to set against this one, so the pattern of the opposed spins is in doubt. The list leaves out further states, from 0.0 up."]}}